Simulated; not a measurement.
{"formula": "FeIn(AsO4)2", "space_group": "I-4m2", "property": "magnetocrystalline anisotropy and orbital moments", "method": {"name": "r²SCAN with spin–orbit coupling, in the projected form, by second variation", "program": "dft", "known_error": "On insulators with first-row d³ or high-spin d⁵ ions in our tests, it missed the measured anisotropy by up to 0.35 meV per magnetic atom. On eight of those in the DFT code, second variation missed by up to 0.13 meV, which was half of that crystal's measured value, and gave the wrong sign for one with a tiny anisotropy. r²SCAN has no unique form for spins that can tilt. On 60 random magnets with small cells, in the DFT code but with older PAW data and coarser k-meshes, the spin–orbit part in its multicollinear form, which we trust less, differed from the projected form's by a median of 21%, and had the other sign for 6. In the projected form, second variation came within 10% of self-consistent runs for 56 of the 58 of those that had both."}, "notes": ["The anisotropy is for 0 K, and includes the dipolar energy. We haven't tested the orbital moments against measurements.", "An element's sites are numbered as they come in the structure.", "The remaining notes are on the crystal's structure and ground state.", "In our tests on oxides, the gap in r²SCAN with a U missed measured ones by 0.5 eV on average, and was about as often too wide as too narrow.", "r²SCAN+U can choose the wrong magnetic order, or give one to a crystal that really has none."], "caution": "Some of these results are doubtful; see the notes after them.", "structure": {"cell": {"a": 6.682, "c": 6.151}, "sites": [["Fe", "2a", 0, 0, 0], ["In", "2c", 0, 0.5, 0.25], ["As", "2b", 0, 0, 0.5], ["As", "2d", 0, 0.5, 0.75], ["O", "8i", 0.1832, 0, 0.6878], ["O", "8i", 0.3087, 0, 0.0694]], "relaxed_in": "r²SCAN+U (U = 2.5 eV on Fe)", "starting_structure": "a calculated one from the Alexandria database"}, "values": {"anisotropy_constant_MJ_per_m3": 0.017, "anisotropy_energy_meV_per_magnetic_atom": 0.015, "easy_axis": "[110]", "hard_axis": "[1 −1 0]", "direction_is_clear_of_the_known_error": false, "orbital_moments_μB": {"spins along [110]": {"Fe": 0.017}, "spins along c": {"Fe": 0.016}}}, "ground_state": {"method": "r²SCAN+U", "program": "dft", "energy_above_hull_meV_per_atom": 75, "magnetic_order": "antiferromagnetic"}, "notes_on_the_results": {"notes": ["In the calculated order, spins are opposed in half of the Fe–Fe pairs at 5.64 Å and in none at 6.15 Å. The real crystal's pattern can be another.", "Spin–orbit coupling is added to the collinear state by second variation. In r²SCAN the spin moments within atomic spheres are Fe ±4.03, O1 ±0.07, O2 ±0.06 μB. This calculation leaves out the U, so its moments and gap differ from the ground state's. Without spin–orbit coupling, and on a rough k-mesh, the gap is about 2.3 eV.", "The easiest direction comes out as [110]. Spins along c cost 0.0146 meV per magnetic atom more, and along [1 −1 0], the hardest, 0.0493. The barrier between the first two is K = 0.0170 MJ/m³. K is less than semilocal functionals usually miss by in an insulator, so which direction is easier isn't settled. The order has less symmetry than the crystal, and this is for the domain whose spins are reversed by the shortest step along [1 −1 1] and kept by that along [111].", "In meV per magnetic atom, the energy along c less that along [110] is made of +0.0100 from spin–orbit coupling in second variation and +0.0046 from the dipolar fields between the atoms (without a sample's shape). Half the change in each element's spin–orbit energy is Fe +0.0417, In +0.0037, As +0.0001, O −0.0359. That splits what two elements cause together equally between them, and would add up to the first part if second order were exact.", "Orbital moments are means over a site's atoms, projected on orthogonalised (Löwdin) atomic orbitals, in second variation, and positive where parallel to the atom's spin.", "The elements' parts nearly cancel, so second variation may be far off a self-consistent result.", "The dipolar part is summed over the spin density of the run without spin–orbit coupling. It leaves out each atom's field on itself, taking an atom to be all the points that lie nearest to it. With touching spheres as the atoms, it would be +0.0018 meV per magnetic atom, in place of +0.0046.", "In its projected form, r²SCAN sees the spin density only along the direction that is being tested, so a tilt of the spins away from that direction has no exchange field.", "The finest k-mesh has 256 points, with a smearing of 0.05 eV. The directions are compared by their free energies at that smearing. The PAW data and the cutoff, of 594 eV, are the defaults of the DFT code."]}, "run_times": {"this_property": ["r²SCAN single point (24 atoms, 32 k-points, spin-polarised): 21 s on 4 vCPUs (Intel Xeon).", "NumPy and SciPy, dipolar sum over the spin density: 15 s on 4 vCPUs (Intel Xeon).", "r²SCAN single point with force-theorem magnetic anisotropy, continued from the converged state, 2 runs (24 atoms, 32 k-points, spin-polarised): 85 s and 4.4 min (256-point k-mesh for the non-self-consistent bands) on 4 vCPUs (Intel Xeon).", "Together these used 26 vCPU-minutes."]}}